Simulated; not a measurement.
{"formula": "Ca3Si2O7", "space_group": "Ima2", "property": "surface energy and band edges", "of": {"face": "(3 0 1)", "terminations": ["SiO, with O at 0.38 Å, O at 0.54 Å, SiO at 0.67 Å, 2 O (out of SiO2) at 0.84 Å and SiO at 1.46 Å beneath it as cut", "O, with Si (out of SiO2) at 0.11 Å, 2 O at 0.77 Å and O at 1.09 Å beneath it as cut"]}, "method": {"name": "r²SCAN on a slab", "program": "dft"}, "notes": ["The cut isn't flat, but goes round some atoms.", "The cut breaks 14.5 Ca–O (2.22 to 2.63 Å) and 2.9 Si–O (1.64 to 1.71 Å) bonds per nm², for the two new faces together.", "The slab's two sides differ, so its energy and stress are their means, and any pair of numbers is in the order of the terminations.", "The slab is bare and stoichiometric. A learned potential (PET-OMat) chose its cut.", "The remaining notes are on the crystal's structure and ground state.", "The gap in r²SCAN is typically 20 to 30% too narrow, by our tests."], "caution": "Some of these results are doubtful; see the notes after them.", "structure": {"cell": {"a": 21.97, "b": 5.084, "c": 11.436}, "sites": [["Ca", "4a", 0, 0, 0], ["Ca", "4b", 0.25, 0.0011, 0.2984], ["Ca", "8c", 0.1043, 0.5031, 0.23], ["Ca", "8c", 0.1682, 0.5032, 0.5231], ["Si", "4a", 0, 0, 0.2527], ["Si", "4b", 0.25, 0.5728, 0.1092], ["Si", "8c", 0.1004, 0.0588, 0.4204], ["O", "4b", 0.25, 0.2473, 0.6095], ["O", "4b", 0.25, 0.7078, 0.9779], ["O", "8c", 0.041, 0.1878, 0.3429], ["O", "8c", 0.0419, 0.6788, 0.6716], ["O", "8c", 0.0917, 0.1931, 0.5476], ["O", "8c", 0.0962, 0.7426, 0.4156], ["O", "8c", 0.1589, 0.1983, 0.3584], ["O", "8c", 0.1912, 0.7032, 0.176]], "relaxed_in": "r²SCAN", "starting_structure": "a measured one from the Crystallography Open Database", "slab": {"atoms": 144, "thickness_A": 18.5, "surface_cell": {"a": 5.08, "b": 20.53, "gamma": 82.9}}}, "values": {"mean_surface_energy_J_per_m2": null, "ionisation_energy_eV": null, "electron_affinity_eV": null}, "ground_state": {"method": "r²SCAN", "program": "dft", "energy_above_hull_meV_per_atom": 1, "magnetic_order": "none"}, "notes_on_the_results": {"notes": ["As cut, the slab has an electric field inside, from a polar cut or from charge that passes between its sides, and it wasn't relaxed. Another termination of this face needn't have one. Such a field tilts a slab's levels, and makes its energy depend on its thickness. So its figures are unreliable, and none is given as a value."], "on_the_method": {"known_error": "None applies, since it gives no value."}}, "run_times": {"this_property": ["The learned potential PET-OMat, first guess at the structure, which DFT may not use (48 atoms): 8 s on 4 vCPUs (Intel Xeon).", "The learned potential PET-OMat, screening and relaxations of candidate slabs, 6 runs: from 2.2 min (at most 128 atoms, 1 face) to 9.0 min (at most 200 atoms, 8 faces) on 16 vCPUs (Intel Xeon), summing to 25 min.", "r²SCAN single point, 21 runs: from 26 s (48 atoms, 28 k-points) to 16 min (144 atoms, 55 k-points, cell with vacuum) on 16 vCPUs, summing to 97 min.", "r²SCAN single point (240 atoms, 20 k-points, cell with vacuum): 12 min on 32 vCPUs (AMD EPYC).", "r²SCAN single point, 3 runs (48 atoms): from 55 s (16 k-points) to 85 s (24 k-points) on 4 vCPUs (AMD EPYC), summing to 3.5 min.", "r²SCAN relaxation in a fixed cell, 2 runs (4 k-points, cell with vacuum, 11 steps): 1.7 min (96 atoms) and 4.5 min (192 atoms) on 16 vCPUs (AMD EPYC).", "r²SCAN single point with band energies (192 atoms, 4 k-points, bands at 14 k-points, cell with vacuum): 6.8 min on 16 vCPUs (AMD EPYC).", "r²SCAN single point with band energies (48 atoms, 15 k-points, bands at 1 k-point): 45 s on 4 vCPUs (AMD EPYC).", "HSE06 single point with band energies (48 atoms, 15 k-points, bands at 2 k-points): 95 s on 16 vCPUs (Intel Xeon).", "HSE06 single point (96 atoms, 4 k-points, cell with vacuum): 46 min on 32 vCPUs (AMD EPYC).", "Together these used 68 vCPU-hours.", "These runs were for 7 cuts of its faces together."]}}